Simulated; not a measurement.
{"formula": "InCrSbF6", "space_group": "P1", "property": "orbital make-up of the electronic states", "method": {"name": "r²SCAN+U+rVV10 (U = 1 eV on Cr), with Löwdin's projections of the states", "program": "our DFT code", "known_error": "In our tests on eleven compounds of Cr to Ni, VASP's U, which acts on other orbitals than our DFT code's, gave the d states 1 to 9 points more of the valence edge, in one made the lowest empty state another band's, and moved the d states' centre up by up to 0.4 eV and the anion's p down by up to 0.6 in the five where those were compared, while another choice of orbitals often changes a share by 10 to 60% of itself."}, "notes": ["Our DFT code projects the states on free atoms' orbitals, made orthogonal by Löwdin's method, and our own script averages over energy, so counts and shares are approximate.", "A shell's centre is the mean energy of the middle 80% of its filled states, over all its element's atoms, and its marks are the means around their 10% and 90% points. Its count includes its share of the bonds, so a formally empty shell has one too.", "What a shell has below the lowest energy that is counted, as in the 2s bands of N, O and F, is left out, so its count can be short.", "Energies are from the valence-band top, and states are counted down to −12 eV, or −17 for In 5s and Sb 5s. A shell may have gaps between its marks, so its centre is a mean and needn't be a level. Weight in a distant band can pull a mark far out, and the centre too.", "The U lowers the filled states of the shell that it acts on and raises the empty ones, so these figures depend on its size.", "The shares of the highest filled and the lowest empty state are means over any states that are degenerate with them. Those within 0.3 eV can differ, since a flatter band nearby can outweigh that state.", "The rest of the states lies in shells that aren't named, such as most elements' outer s, or in no orbital, as between the atoms. Most metals' empty p shells aren't projected on, so their neighbours' counts and shares take in part of that weight.", "These states are calculated without spin–orbit coupling, which would split In 5p and Sb 5p.", "The remaining notes are on the crystal's structure and ground state.", "In our tests on five chlorides and bromides, the gap in r²SCAN with a U was up to 1.5 eV too narrow. We have tested no fluoride, whose gap may be several eV too narrow.", "r²SCAN+U+rVV10 can choose the wrong magnetic order, or give one to a crystal that really has none."], "caution": "The crystal's structure or ground state is in some doubt; see the notes after the results.", "structure": {"cell": {"a": 4.595, "b": 5.529, "c": 6.039, "alpha": 110.47, "beta": 93.13, "gamma": 89.45}, "sites": [["In", "1a", 0, 0, 0], ["Cr", "1a", 0.572, 0.3093, 0.7004], ["Sb", "1a", 0.4927, 0.6747, 0.3376], ["F", "1a", 0.3752, 0.3063, 0.2938], ["F", "1a", 0.3557, 0.5721, 0.9405], ["F", "1a", 0.3783, 0.04, 0.7728], ["F", "1a", 0.7405, 0.5886, 0.6018], ["F", "1a", 0.795, 0.0264, 0.4836], ["F", "1a", 0.8381, 0.5346, 0.1654]], "relaxed_in": "r²SCAN+U+rVV10 (U = 1 eV on Cr)", "starting_structure": "a calculated one from the Alexandria database"}, "values": {"filled_shells": {"In 5s": {"electrons_per_atom": 1.8, "centre_eV": -1.84, "lower_mark_eV": -6.4, "upper_mark_eV": -0.6}, "In 5p": {"electrons_per_atom": 0.5, "centre_eV": -4.86, "lower_mark_eV": -6.9, "upper_mark_eV": -0.9}, "Cr 3d": {"electrons_per_atom": 4.3, "centre_eV": -1.34, "lower_mark_eV": -5.8, "upper_mark_eV": -0.3}, "Sb 5s": {"electrons_per_atom": 1.7, "centre_eV": -7.33, "lower_mark_eV": -10.4, "upper_mark_eV": -2.5}, "Sb 5p": {"electrons_per_atom": 1.2, "centre_eV": -5.95, "lower_mark_eV": -7.3, "upper_mark_eV": -2.2}, "F 2p": {"electrons_per_atom": 5.6, "centre_eV": -5.43, "lower_mark_eV": -7.1, "upper_mark_eV": -4.0}}, "shares_within_0.3_eV_of_the_valence_band_top_percent": {"Cr 3d": 68, "In 5s": 14, "F 2p": 9, "In 5p": 2, "Sb 5p": 1, "the rest": 6}, "shares_within_0.3_eV_of_the_conduction_band_bottom_percent": {"Sb 5p": 29, "Cr 3d": 25, "In 5p": 23, "F 2p": 9, "Sb 5s": 1, "In 5s": 1, "the rest": 12}, "shares_of_the_highest_filled_state_percent": {"Cr 3d": 59, "In 5s": 23, "F 2p": 10, "In 5p": 2, "the rest": 5}, "shares_of_the_lowest_empty_state_percent": {"In 5p": 32, "Sb 5p": 30, "Cr 3d": 10, "F 2p": 8, "Sb 5s": 2, "In 5s": 1, "the rest": 18}, "other_spins_edge_below_the_valence_band_top_eV": 0.72, "other_spins_edge_above_the_conduction_band_bottom_eV": 0.06, "top_and_bottom_have_opposite_spins": true}, "ground_state": {"method": "r²SCAN+U+rVV10", "program": "our DFT code", "energy_above_hull_meV_per_atom": 259, "magnetic_order": "ferromagnetic", "kind_of_order_is_decided_in_this_method": false}, "notes_on_the_results": {"notes": ["The remaining notes are on the crystal's structure and ground state.", "The crystal's relaxation moved far from the starting structure.", "The magnetic order is undecided, since the lowest states are too close to rank with confidence.", "The gap depends on the order: in r²SCAN+U+rVV10 and on the same k-points, another state, with opposed spins and no net moment, has a gap that is 0.28 eV wider.", "The electrons with a U may settle in several states, and this is the lowest that a search found in this cell."]}, "run_times": {"this_property": ["Our DFT code, r²SCAN+U+rVV10 single point with density of states (9 atoms, 150 k-points, 1,320-point k-mesh for the density of states, spin-polarised): 2.0 min on 16 vCPUs (AMD EPYC)."]}}